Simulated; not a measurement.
{"formula": "Ti2CS", "space_group": "P6_3/mmc", "property": "the elastic constants, and the bulk, shear and Young's moduli, in a hybrid", "method": {"name": "small strains in a hybrid, starting from the crystal as relaxed in r²SCANh", "program": "dft", "run_in": "r²SCANh", "as_run": ["The DFT code strained the relaxed crystal in r²SCANh. Its stresses are corrected for a coarse k-mesh by runs of r²SCAN. r²SCAN has next to no gap there, so that correction is rough. With unscreened exchange a metal's shear constants may be further off."], "in_general": "The crystal is strained slightly along each independent direction, in the hybrid that relaxed it and its own magnetic order. Each cell's atoms are relaxed on a coarse k-mesh, and r²SCAN's change of stress on a fine one corrects for that, except in a magnetic or correlated insulator, or where a strain nearly closes r²SCAN's gap. The moduli are Hill's means at 0 K. The DFT code relaxes the crystal and each strained cell's atoms, and gives the stresses. Our own scripts combine them and fit the constants.", "caveats": ["Those differ slightly, which adds to the error of any difference between the runs, and can by itself fail a check."]}, "caution": "Some of these results are doubtful; see the notes after them.", "structure": {"cell": {"a": 3.192, "c": 11.196}, "sites": [["Ti", "4f", "1/3", "2/3", 0.599], ["C", "2a", 0, 0, 0], ["S", "2c", "1/3", "2/3", 0.25]], "relaxed_in": "r²SCANh", "starting_structure": "a measured one from the Crystallography Open Database"}, "values": {"bulk_modulus_in_GPa": 195, "shear_modulus_in_GPa": 144, "Young's_modulus_in_GPa": 346}, "notes_on_the_results": {"notes": ["The DFT code strained the relaxed crystal in r²SCANh. Its stresses are corrected for a coarse k-mesh by runs of r²SCAN. r²SCAN has next to no gap there, so that correction is rough. With unscreened exchange a metal's shear constants may be further off.", "Elastic constants in GPa (atoms relaxed under strains of about 2%, x along a and y in the plane of a and b): C₁₁ = 360, C₁₂ = 111, C₁₃ = 106, C₃₃ = 393, C₄₄ = 169.", "A polycrystal, by Hill's mean: bulk modulus 195 GPa, shear modulus 144 GPa, Young's modulus 346 GPa, Poisson's ratio 0.20.", "With 243 k-points on the coarse mesh in place of 192, the bulk and shear moduli are 195 and 145 GPa, and single strains' stiffnesses move by up to 2%.", "Held at the hybrid's lattice and not its own, and with its atoms relaxed, r²SCAN gives a bulk modulus of 196 GPa and a shear modulus of 144 GPa."], "on_the_method": {"caveats": ["With 243 k-points on the coarse mesh in place of 192, the bulk and shear moduli are 195 and 145 GPa, and single strains' stiffnesses move by up to 2%."]}}, "run_times": {"this_calculation": ["r²SCAN relaxation in a fixed cell for the elastic constants, 5 runs (8 atoms, 2,646 k-points): from 18 s (3 steps) to 81 s (4 steps) on 16 vCPUs, summing to 3.6 min.", "r²SCANh relaxation in a fixed cell for the elastic constants, 4 runs (8 atoms, 192 k-points): from 71 s (4 steps) to 4.3 min (5 steps) on 16 vCPUs, summing to 9.3 min.", "r²SCAN single point for the elastic constants, 8 runs (8 atoms): from 4 s to 12 s (both of those: 243 k-points) on 4 vCPUs (Intel Xeon), summing to 50 s.", "r²SCAN single point for the elastic constants, 2 runs (8 atoms, 2,646 k-points): 22 s each on 4 vCPUs (Intel Xeon).", "r²SCAN single point for the elastic constants, 2 runs (8 atoms, 2,646 k-points): 14 to 15 s each on 16 vCPUs (AMD EPYC).", "r²SCANh single point for the elastic constants, 4 runs (8 atoms, 243 k-points): 17 to 72 s each on 16 vCPUs, summing to 3.6 min.", "Together these used 4.6 vCPU-hours."]}}